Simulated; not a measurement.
{"formula": "Cr4InGaN2", "space_group": "P-6m2", "property": "orbital make-up of the electronic states", "method": {"name": "r²SCAN, with Löwdin's projections of the states", "program": "our DFT code", "known_error": "In our tests on 61 crystals, our DFT code and VASP agreed within 0.05 eV on a centre and 1 point on a share nine times in ten, but another choice of orbitals often changes a share by 10 to 60% of itself, and typically moves a centre by 0.1 eV, or by 0.3 for an early metal's d and 0.7 for a metal's p."}, "notes": ["Our DFT code projects the states on free atoms' orbitals, made orthogonal by Löwdin's method, and our own script averages over energy, so counts and shares are approximate.", "A shell's centre is the mean energy of the middle 80% of its filled states, over all its element's atoms, and its marks are the means around their 10% and 90% points. Its count includes its share of the bonds, so a formally empty shell has one too.", "What a shell has below the lowest energy that is counted, as in the 2s bands of N, O and F, is left out, so its count can be short.", "Energies are from the Fermi level, and states are counted down to −12 eV, or −17 for In 5s and Ga 4s. A shell may have gaps between its marks, so its centre is a mean and needn't be a level. Weight in a distant band can pull a mark far out, and the centre too.", "Densities of states are of both spins, and are converged to about 5%, except beside narrow peaks and in dips. Those at the Fermi level are averaged over about 0.1 eV, so beside a steep edge they take in its tail.", "The rest of the states lies in shells that aren't named, such as most elements' outer s, or in no orbital, as between the atoms. Most metals' empty p shells aren't projected on, so their neighbours' counts and shares take in part of that weight.", "These states are calculated without spin–orbit coupling, which would split In 5p.", "The remaining notes are on the crystal's structure and ground state.", "r²SCAN can give a metal moments that are too large, or that the real one lacks, and can choose the wrong order.", "r²SCAN's large moments on Cr made several metals' volumes over 5% too large in our tests."], "caution": "The crystal's structure or ground state is in some doubt; see the notes after the results.", "structure": {"cell": {"a": 2.942, "c": 13.347}, "sites": [["Cr", "2g", 0, 0, 0.3453], ["Cr", "2h", "1/3", "2/3", 0.1736], ["In", "1a", 0, 0, 0], ["Ga", "1d", "1/3", "2/3", 0.5], ["N", "2i", "2/3", "1/3", 0.2629]], "relaxed_in": "r²SCAN", "starting_structure": "a calculated one from the Open Quantum Materials Database"}, "values": {"filled_shells": {"Cr 3d": {"electrons_per_atom": 4.8, "centre_eV": -2.71, "lower_mark_eV": -6.1, "upper_mark_eV": -0.8}, "In 5s": {"electrons_per_atom": 1.0, "centre_eV": -6.75, "lower_mark_eV": -10.4, "upper_mark_eV": -2.7}, "In 5p": {"electrons_per_atom": 2.3, "centre_eV": -4.21, "lower_mark_eV": -8.6, "upper_mark_eV": -1.4}, "Ga 4s": {"electrons_per_atom": 1.1, "centre_eV": -6.98, "lower_mark_eV": -10.1, "upper_mark_eV": -3.4}, "Ga 4p": {"electrons_per_atom": 2.3, "centre_eV": -3.79, "lower_mark_eV": -8.3, "upper_mark_eV": -1.4}, "N 2p": {"electrons_per_atom": 4.2, "centre_eV": -5.73, "lower_mark_eV": -7.3, "upper_mark_eV": -2.7}}, "states_at_the_fermi_level_per_eV_per_atom": 0.25, "mean_states_per_eV_per_atom_in_ranges_from_the_fermi_level": {"−1.5 to 0 eV": 0.5, "−0.3 to 0 eV": 0.18, "0 to 0.3 eV": 0.51, "0 to 1.5 eV": 0.53}, "shares_at_the_fermi_level_percent": {"Cr 3d": 80, "In 5p": 6, "Ga 4p": 4, "N 2p": 4, "In 5s": 1, "Ga 4s": 1, "the rest": 4}, "states_at_the_fermi_level_per_eV_per_atom_of_its_element": {"Cr 3d": 0.41, "In 5s": 0.026, "In 5p": 0.12, "Ga 4s": 0.012, "Ga 4p": 0.09, "N 2p": 0.042}}, "ground_state": {"method": "r²SCAN", "program": "our DFT code", "energy_above_hull_meV_per_atom": 84, "magnetic_order": "antiferromagnetic"}, "notes_on_the_results": {"notes": ["Within 1.5 eV of the Fermi level the density of states, per eV and atom and averaged over about 0.1 eV, is highest (1.33) at the lower end of that range. Within 1.5 eV of the Fermi level it is lowest (0.17) at −0.15 eV.", "The remaining notes are on the crystal's structure and ground state.", "In its magnetic order, a distortion strains the crystal by up to 2.4% and shifts atoms by up to 0.08 Å, which is averaged out in the structure that is given."]}, "run_times": {"this_property": ["Our DFT code, r²SCAN single point with density of states (16 atoms, 252 k-points, 1,430-point k-mesh for the density of states, spin-polarised): 1.8 min on 16 vCPUs (Intel Xeon)."]}}